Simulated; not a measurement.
{"formula": "Zn2SnO4", "space_group": "P4_122", "property": "core-level binding energy in X-ray photoemission", "of": {"line": "Sn 3d5/2"}, "method": {"name": "HSE06 without the valence electrons' spin–orbit coupling, with a core electron taken out of one atom in a supercell of 56 atoms, and the valence electrons relaxed (ΔSCF)", "program": "dft", "known_error": "In our tests without moments, this calculation in HSE06 put 15 measured lines of elements past Ti too low by 0.4 to 2.8 eV, so only differences between one element's crystals should be set against measurements."}, "notes": ["The hole leaves the supercell charged. The DFT code adds 0.58 eV for its periodic images, with the electrons' permittivity of 4.1 that it gives in r²SCAN.", "Counted from the valence band's top, an energy tells as much of that top as of the atom's charge, and a spectrum that is counted from the Fermi level would lie higher.", "The energies are the calculation's own, with no measured line to set their scale. In the supercell, the DFT code's search for a lower state of the electrons was off. Satellites, vibrations and surfaces are left out.", "The remaining notes are on the crystal's structure and ground state.", "The gap of an oxide of Zn, Cd, In or tetravalent Sn in r²SCAN is often half the real one."], "values": {"binding_energy_from_the_valence_band_top_eV": 481.06, "counted_from": "the valence band's top"}, "structure": {"cell": {"a": 6.133, "c": 8.615}, "sites": [["Zn", "4a", 0, 0.2249, 0], ["Zn", "4c", 0.2538, 0.2538, 0.375], ["Sn", "4b", 0.5, 0.234, 0], ["O", "8d", 0.0102, 0.2554, 0.7561], ["O", "8d", 0.2574, 0.4776, 0.9901]], "relaxed_in": "r²SCAN", "starting_structure": "a calculated one from the Alexandria database"}, "ground_state": {"method": "r²SCAN", "program": "dft", "energy_above_hull_meV_per_atom": 8, "magnetic_order": "none"}, "notes_on_the_results": {"notes": ["The same calculation in plain r²SCAN gives 484.43 eV. Part of that difference is the core's own, and alike in all of the element's crystals."]}, "run_times": {"this_property": ["HSE06 single point (28 atoms, 18 k-points): 27 s on 16 vCPUs (AMD EPYC).", "r²SCAN DFPT permittivity and Born charges with their ground state (28 atoms, 64 k-points, 64-point k-mesh for the density and further k-points of its own for the field's response): 70 s on 16 vCPUs (AMD EPYC).", "pydefect, image-charge correction: 3 s on 4 vCPUs (AMD EPYC).", "HSE06 ΔSCF core-level binding energy from a ground state and a spin-polarised core-hole run (56 atoms, 9 k-points): 10 min on 16 vCPUs (AMD EPYC).", "r²SCAN single point (28 atoms, 18 k-points): 10 s on 4 vCPUs (AMD EPYC).", "r²SCAN ΔSCF core-level binding energy from a ground state and a spin-polarised core-hole run (56 atoms, 9 k-points): 56 s on 16 vCPUs (AMD EPYC).", "Together these used 3.4 vCPU-hours."]}}